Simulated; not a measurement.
{"property": "formation energy and charge levels of a defect in a 2D semiconductor or insulator", "host": "monolayer GaSe (GaSe type)", "formula": "GaSe", "defect": "B on a site of Ga", "symbol": "B_Ga", "series": ["Atoms on a site of Ga, in monolayer GaSe, with what is put in changing", "Monolayers with B on the site of a cation, with the host changing"], "method": "Plane-wave PAW DFT in our DFT code, on a free-standing monolayer that repeats only in its plane, with no symmetry and no vibrations. r²SCAN+rVV10 made 74 rough relaxations in a cell of 48 sites at one k-point, from different sites, remade bonds, random moves and net spins, and from the lowest neutral shapes among 120 relaxations in a learned potential. The search had no starts from the learned potential PET-MAD. In 3,051 other cases its starts gave a neutral form over 0.1 eV (4% of a typical gap) below the other first starts' in 1.0%, and such a form of another defect in 2.4%. That test covered only neutral states. r²SCAN+rVV10 relaxed the lowest few at each charge in the main cell of 144 sites at Γ, and HSE06, which has no dispersion here, relaxed the lowest few of those, and each charge's shape at the next. r²SCAN+rVV10 also tried HSE06's lowest. rev-vdW-DF2 relaxed only r²SCAN+rVV10's lowest, or failing that HSE06's. Each of these three functionals has its own lattice, which is held. Forces were brought under 0.025 eV/Å. The charges from −2 to +2 were tried. The screened hybrid is a single point on HSE06's structure. It is r²SCAN with a share of exact exchange that follows the sheet's calculated screening, from 13% at short range to 100% at long range. Spin–orbit coupling is only in the values that name it, which are single points with any moment along the normal. Each listed charge's lowest state in the main cell was tested by our DFT code's search for lower electronic states. A charged cell is corrected to a lone defect by our own form of the dielectric-slab correction (after Komsa and others, Phys. Rev. X 4, 031044), with r²SCAN+rVV10's static polarisabilities and the far atoms' potentials.", "lab_check_and_known_error": "This kind missed its lab check for levels, sites and ionisation energies, and passed it for the type of doping. The levels were measured by tunnelling in Mo and W dichalcogenides on substrates, while these sheets are free, and are themselves uncertain by 0.1 to 0.35 eV. With spin–orbit shifts added, HSE06's one-electron levels missed 21 measured depths by 0.30 eV on average (14% of the gap, against a mark of 10%), mostly by being shallower, and ordered 87% of clearly different pairs rightly. Its charge transition levels missed 12 by 0.29 eV (15%), the screened hybrid's by 0.27 (14%), and both ordered only 55% rightly. HSE06 had the measured type of doping in 24 of 26 cases, and the site, shape or spin in 10 of 14, some of them measured on thicker crystals, and two hosts' ionisation energies missed by 3% on average. Before doubtful measurements were set aside those were 25 of 29, 10 of 15 and, for three hosts, 6%. No formation energy was checked against a measurement. In r²SCAN+rVV10, and mostly in Mo and W dichalcogenides, a cell about twice as large moved formation energies and levels by 0.02 eV on average (under 1% of the mean energy or gap), though a shallow carrier's can move by 0.2. In that functional VASP repeated 49 formation energies to 0.02 eV on average (0.7% of their mean size), and 99 levels to under 0.01 eV (0.3% of the gap). In 59 cases from across this kind, a search with three times the starts found an HSE06 state that was over 0.1 eV lower (4% of a typical gap) at 10 of 195 charges, by up to 0.85 eV, though at none in a Mo or W dichalcogenide.", "definitions": "A defect counts as named while its guests stay near their sites and no other atom leaves its own by most of a bond. Other defects of the same atoms, such as swaps, weren't searched in full. Charge transition levels are thermodynamic, between the lowest shapes and spins found at each charge, and include the weakly screened energy of charging a sheet in vacuum. Of the band gaps, only the screened hybrid's and G₀W₀'s have that energy too, so a level just beyond another method's edge (a negative depth) can be inside a free sheet's gap. The screened hybrid's depths can be a few tenths of an eV too large, as its gap is mostly wider than G₀W₀'s and lacks spin–orbit coupling. A substrate or a dielectric would narrow the gap, and make donors and acceptors shallower. A carrier spreads over the cell if its mean weight on the outer half of the atoms is over 60% of that on all. A charge that is only such a carrier isn't counted, and a method that doesn't hold a charge has no value for its levels. A defect that is positive at mid-gap acts as a donor, and one that is negative as an acceptor, while a neutral one may still be a deep trap. There two charges are given where a level lies within 0.1 eV, and a neutral defect's spread carrier counts as given up. The screening length is 2π times the in-plane polarisability. One-electron levels are Kohn–Sham eigenvalues above that method's valence band, aligned by the far atoms with no charge correction. They're among the ten bands on either side of the last filled one, less those that spread over the cell. Without spin or spin–orbit coupling each holds two electrons. HSE06's solid reservoirs have r²SCAN+rVV10's cells, which are scaled to its own minimum unless they hold layers, chains or molecules. In a limit that is rich in one of the host's elements, the monolayer sets the other's, and no further compound is considered. A method in which the monolayer is unstable against its elements has no such limits. Heights count from the bent sheet, and nearest atoms are in Å from the defect's middle, with z along the normal. Moments are Hirshfeld's. A small v is a vacancy.", "notes": ["B_Ga(+2) is counted, in r²SCAN+rVV10 and the runs that start from it, with another shape. There: One Se lies 1.01 Å from the sheet's middle plane, with 1 B at 1.98 Å and 3 Ga at 2.58 and 2.83 (×2) Å. One B lies 0.64 Å outwards and 0.32 Å sideways from a site of Ga, with 3 Se at 1.96 (×2) and 1.98 Å. From it, that site's other neighbours are 1 Ga at 3.30 Å. A site of Se is empty, and around it Ga–Ga is 4.21 Å, against 3.75 Å in the perfect sheet. Those two sites are 2.45 Å apart. The sheet bends by 0.2 Å across the cell.", "In the screened hybrid the charge +1 is stable over less than 0.15 eV, which is within the method's error."], "host_values": {"lattice_constants_Å": {"HSE06": [3.776], "r²SCAN+rVV10": [3.751], "rev-vdW-DF2": [3.793]}, "bonds_in_HSE06_Å": {"Ga–Ga": [2.46], "Ga–Se": [2.47]}, "band_gap_eV": {"HSE06": 2.85, "screened hybrid": 3.74, "r²SCAN+rVV10": 2.59, "rev-vdW-DF2": 1.86, "r²SCAN+rVV10 with spin–orbit coupling": 2.57, "G₀W₀ from r²SCAN, on HSE06's structure": 3.68}, "valence_band_from_the_vacuum_eV": {"HSE06": -6.31, "screened hybrid": -6.79, "r²SCAN+rVV10": -6.08, "rev-vdW-DF2": -6.02, "r²SCAN+rVV10 with spin–orbit coupling": -6.06}, "static_screening_length_in_r²SCAN+rVV10_Å": 37.5, "carriers_trapped_by_the_perfect_sheet": {"about": "In the same cells and methods, the sheet with no defect was searched for a pair of holes or of electrons that traps itself, from joined atoms and broken bonds, and in HSE06 for a single carrier, from a few distortions. A positive depth means that they are lower trapped than in the band, and a negative one that the state is metastable. No barrier to trapping was calculated, and none of this was checked against a measurement.", "states": [{"carriers": "two electrons", "structure_in_HSE06": "One Ga lies 0.44 Å inwards and 0.91 Å sideways from a site of Ga, with 2 Ga at 2.42 and 2.65 Å and 2 Se at 2.49 Å. From it, that site's other neighbours are 1 Se at 3.48 Å. One Ga lies 0.45 Å inwards and 0.92 Å sideways from a site of Ga, with 2 Ga at 2.42 and 2.65 Å and 2 Se at 2.48 and 2.50 Å. From it, that site's other neighbours are 1 Se at 3.50 Å. Those two sites are 4.51 Å apart.", "transition": "(0/-2)", "below_the_conduction_band_eV": {"HSE06": -0.55, "screened hybrid": -0.11, "r²SCAN+rVV10": -0.57}}, {"carriers": "a hole", "structure_in_HSE06": "No bond is made or broken. The largest moment is 0.08 μB, on Se.", "transition": "(+1/0)", "above_the_valence_band_eV": {"HSE06": -0.27, "screened hybrid": 0.17}}, {"carriers": "two holes", "structure_in_HSE06": "Of the host's atoms, these have drawn apart: Ga–Ga from 2.46 to 4.26 Å.", "transition": "(+2/0)", "above_the_valence_band_eV": {"HSE06": -0.57, "screened hybrid": -0.21, "r²SCAN+rVV10": -0.91}}]}, "formation_energy_eV_per_formula_unit": {"HSE06": -1.42, "r²SCAN+rVV10": -1.26, "rev-vdW-DF2": -1.06}}, "formation_energy_when_neutral_eV": {"from α-B and solid Ga (Cmce)": {"HSE06": 1.68, "r²SCAN+rVV10": 1.59, "rev-vdW-DF2": 1.48}, "on the two limits": "They are lower bounds, since a guest's own compounds with the host's elements may form first, which can raise them by several eV.", "Ga-rich, with B from α-B": {"HSE06": 1.68, "r²SCAN+rVV10": 1.59, "rev-vdW-DF2": 1.48}, "Se-rich, with B from α-B": {"HSE06": 0.26, "r²SCAN+rVV10": 0.33, "rev-vdW-DF2": 0.42}}, "charge_with_the_Fermi_level_at_mid_gap": {"HSE06": "0", "screened hybrid": "0", "r²SCAN+rVV10": "0", "rev-vdW-DF2": "0"}, "charges_stable_within_the_gap": {"HSE06": [0], "screened hybrid": [1, 0, -2]}, "charge_transition_levels": [{"transition": "(+2/+1)", "caution": "Some of these results are doubtful; see the notes after them.", "from_the_vacuum_eV": {"HSE06": -6.86, "screened hybrid": -7.03, "r²SCAN+rVV10": -7.15, "rev-vdW-DF2": -7.09, "r²SCAN+rVV10 with spin–orbit coupling": -7.16}, "above_the_valence_band_eV": {"HSE06": -0.54, "screened hybrid": -0.23, "r²SCAN+rVV10": -1.07, "rev-vdW-DF2": -1.08, "r²SCAN+rVV10 with spin–orbit coupling": -1.1}, "below_the_conduction_band_eV": {"HSE06": 3.39, "screened hybrid": 3.97, "r²SCAN+rVV10": 3.66, "rev-vdW-DF2": 2.94, "r²SCAN+rVV10 with spin–orbit coupling": 3.67}, "notes_on_the_results": {"caution": ["In HSE06 and the screened hybrid the perfect sheet's own level for trapped holes is deeper than this one or within 0.2 eV of it, so in this step the defect holds them little better, if at all. At the charge +2, r²SCAN+rVV10 has another shape or spin than HSE06, and rev-vdW-DF2 starts from that. At the charge +2 the carrier is lower when spread over the cell in r²SCAN+rVV10, where a higher state that holds it is counted."]}}, {"transition": "(+1/0)", "from_the_vacuum_eV": {"HSE06": -6.49, "screened hybrid": -6.54, "r²SCAN+rVV10": -6.34, "rev-vdW-DF2": -6.29, "r²SCAN+rVV10 with spin–orbit coupling": -6.33}, "above_the_valence_band_eV": {"HSE06": -0.18, "screened hybrid": 0.26, "r²SCAN+rVV10": -0.26, "rev-vdW-DF2": -0.27, "r²SCAN+rVV10 with spin–orbit coupling": -0.27}, "below_the_conduction_band_eV": {"HSE06": 3.03, "screened hybrid": 3.48, "r²SCAN+rVV10": 2.85, "rev-vdW-DF2": 2.14, "r²SCAN+rVV10 with spin–orbit coupling": 2.84}, "notes_on_the_results": {"caution": ["In HSE06 and the screened hybrid the perfect sheet's own level for trapped holes is deeper than this one or within 0.2 eV of it, so in this step the defect holds them little better, if at all."]}}, {"transition": "(0/-1)", "caution": "Some of these results are doubtful; see the notes after them.", "from_the_vacuum_eV": {"HSE06": -3.04, "screened hybrid": -3.19, "r²SCAN+rVV10": -3.11, "rev-vdW-DF2": -3.17, "r²SCAN+rVV10 with spin–orbit coupling": -3.11}, "above_the_valence_band_eV": {"HSE06": 3.27, "screened hybrid": 3.61, "r²SCAN+rVV10": 2.98, "rev-vdW-DF2": 2.85, "r²SCAN+rVV10 with spin–orbit coupling": 2.95}, "below_the_conduction_band_eV": {"HSE06": -0.43, "screened hybrid": 0.13, "r²SCAN+rVV10": -0.39, "rev-vdW-DF2": -0.99, "r²SCAN+rVV10 with spin–orbit coupling": -0.38}, "notes_on_the_results": {"caution": ["In HSE06 the perfect sheet's own level for trapped electrons is deeper than this one or within 0.2 eV of it, so in this step the defect holds them little better, if at all. At the charge -1 the carrier is lower when spread over the cell in HSE06 and r²SCAN+rVV10, where a higher state that holds it is counted. In HSE06 the charge -1 is never the lowest (negative U)."]}}, {"transition": "(-1/-2)", "caution": "Some of these results are doubtful; see the notes after them.", "from_the_vacuum_eV": {"HSE06": -3.27, "screened hybrid": -3.27, "r²SCAN+rVV10": -3.21, "rev-vdW-DF2": -3.48, "r²SCAN+rVV10 with spin–orbit coupling": -3.21}, "above_the_valence_band_eV": {"HSE06": 3.04, "screened hybrid": 3.52, "r²SCAN+rVV10": 2.87, "rev-vdW-DF2": 2.54, "r²SCAN+rVV10 with spin–orbit coupling": 2.84}, "below_the_conduction_band_eV": {"HSE06": -0.19, "screened hybrid": 0.21, "r²SCAN+rVV10": -0.28, "rev-vdW-DF2": -0.68, "r²SCAN+rVV10 with spin–orbit coupling": -0.27}, "notes_on_the_results": {"caution": ["At the charge -1 the carrier is lower when spread over the cell in HSE06 and r²SCAN+rVV10, where a higher state that holds it is counted. In HSE06 the charge -1 is never the lowest (negative U)."]}}, {"transition": "(0/-2)", "from_the_vacuum_eV": {"HSE06": -3.15, "screened hybrid": -3.23, "r²SCAN+rVV10": -3.16, "rev-vdW-DF2": -3.32, "r²SCAN+rVV10 with spin–orbit coupling": -3.16}, "above_the_valence_band_eV": {"HSE06": 3.16, "screened hybrid": 3.57, "r²SCAN+rVV10": 2.92, "rev-vdW-DF2": 2.7, "r²SCAN+rVV10 with spin–orbit coupling": 2.9}, "below_the_conduction_band_eV": {"HSE06": -0.31, "screened hybrid": 0.17, "r²SCAN+rVV10": -0.33, "rev-vdW-DF2": -0.83, "r²SCAN+rVV10 with spin–orbit coupling": -0.33}}], "agreement_of_the_methods": "HSE06, r²SCAN+rVV10 and rev-vdW-DF2 agree on the sign of the formation energy from the elements, and span 0.20 eV, or 12% of the largest. HSE06, screened hybrid, r²SCAN+rVV10 and rev-vdW-DF2 agree on its charge at mid-gap. From the vacuum, the 4 functionals' (+2/+1) levels span 0.29 eV, or 10% of HSE06's gap. From the vacuum, the 4 functionals' (+1/0) levels span 0.25 eV, or 9% of HSE06's gap. From the vacuum, the 4 functionals' (0/-1) levels span 0.15 eV, or 5% of HSE06's gap. From the vacuum, the 4 functionals' (-1/-2) levels span 0.27 eV, or 9% of HSE06's gap. From the vacuum, the 4 functionals' (0/-2) levels span 0.17 eV, or 6% of HSE06's gap.", "states": [{"charge": 2, "method": "HSE06", "net_spin_μB": 0, "structure": "One B lies 0.83 Å outwards from a site of Ga, with 3 Se at 1.97 Å. From it, that site's other neighbours are 1 Ga at 4.05 Å. The sheet bends by 0.2 Å across the cell.", "Bader_charges_e": ["B +0.90"], "one_electron_levels_in_the_gap_eV": {"HSE06": ["2.06: empty, 39% on Ga, 38% on Se, 23% on B", "2.49: empty, 48% on Ga, 48% on Se", "2.58: empty, 53% on Ga, 45% on Se", "2.75 (×2): empty, 57% on Ga, 40% on Se"], "r²SCAN+rVV10 with spin–orbit coupling": ["1.53 (×2): empty", "1.89 (×2): empty", "2.23 (×2): empty", "2.31 (×2): empty", "2.36 (×2): empty", "2.49 (×2): empty"]}, "charge_correction_eV": 2.93, "nearest_atoms": ["B 0.00 0.00 1.89", "Se 0.00 1.96 2.13", "Se -1.69 -0.98 2.13", "Se 1.69 -0.98 2.13", "Ga 0.00 0.00 -2.16", "Ga -1.99 3.24 1.15", "Ga 1.99 3.24 1.15", "Ga -1.81 -3.34 1.15", "Ga -3.80 0.10 1.15", "Ga 1.81 -3.35 1.15", "Ga 3.80 0.10 1.15"], "next_states_found": [{"higher_by_eV": {"HSE06": 0.02}, "net_spin_μB": 0, "structure": "One Se lies 0.26 Å inwards and 1.38 Å sideways from a site of Ga, with 1 B at 1.97 Å and 1 Ga at 2.56 Å. From it, that site's other neighbours are 2 Se at 3.38 Å. One B lies 0.63 Å outwards and 0.34 Å sideways from a site of Ga, with 3 Se at 1.96 Å. A site of Se is empty, and around it Ga–Ga is 4.28 Å, against 3.78 Å in the perfect sheet. Those two sites are 2.47 Å apart. The sheet bends by 0.2 Å across the cell."}]}, {"charge": 1, "method": "HSE06", "net_spin_μB": 1, "structure": "One B lies 0.06 Å outwards from a site of Ga, with 3 Se at 2.08 Å and 1 Ga at 2.20 Å. Around a taken site of Ga, Se–Se has closed from 3.78 to 3.32 Å (×3) and Ga–Se has closed from 4.22 to 3.57 Å (×3).", "largest_moments_μB": ["Se 0.09", "Se 0.09", "Se 0.09", "B 0.08", "Ga 0.07", "Se 0.06", "Se 0.06"], "Bader_charges_e": ["B +0.48"], "one_electron_levels_in_the_gap_eV": {"HSE06": ["0.31: down, empty, 63% on Se, 28% on Ga, 8% on B"], "r²SCAN+rVV10 with spin–orbit coupling": ["0.08: empty"]}, "charge_correction_eV": 0.72, "nearest_atoms": ["B 0.00 0.00 1.25", "Se 0.00 1.92 2.05", "Se -1.66 -0.96 2.06", "Se 1.66 -0.96 2.06", "Ga 0.00 0.00 -0.95", "Ga -1.95 3.25 1.17", "Ga 1.84 -3.31 1.16", "Ga 3.78 0.06 1.16", "Ga 1.94 3.25 1.17", "Ga -1.84 -3.31 1.17", "Ga -3.78 0.06 1.17"]}, {"charge": 0, "method": "HSE06", "net_spin_μB": 0, "structure": "One B lies on a site of Ga, with 3 Se at 2.12 Å and 1 Ga at 2.13 Å. Around a taken site of Ga, Se–Se has closed from 3.78 to 3.29 Å (×3), Ga–Se has closed from 4.22 to 3.60 Å and Ga–Se has closed from 4.22 to 3.61 Å (×2).", "Bader_charges_e": ["B +0.42"], "one_electron_levels_in_the_gap_eV": {"HSE06": ["0.01 (×2): filled, 64% on Se, 36% on Ga", "0.06: filled, 64% on Se, 31% on Ga, 5% on B"], "r²SCAN+rVV10 with spin–orbit coupling": ["0.00 (×2): filled", "0.06 (×2): filled"]}, "nearest_atoms": ["B 0.00 0.00 1.19", "Se -1.65 -0.95 2.13", "Se 0.00 1.90 2.13", "Se 1.64 -0.95 2.13", "Ga 0.00 0.00 -0.94", "Ga 1.90 3.21 1.16", "Ga -1.90 3.21 1.16", "Ga 3.73 0.04 1.16", "Ga -1.83 -3.25 1.17", "Ga 1.83 -3.26 1.17", "Ga -3.73 0.04 1.16"]}, {"charge": -1, "method": "HSE06", "net_spin_μB": 1, "structure": "One B lies 0.27 Å inwards and 0.78 Å sideways from a site of Ga, with 1 Ga at 2.04 Å and 2 Se at 2.04 Å. From it, that site's other neighbours are 1 Se at 3.42 Å. Around a taken site of Ga, Se–Se has closed from 3.78 to 3.27 Å and Ga–Se has closed from 4.22 to 3.64 Å (×2).", "largest_moments_μB": ["B 0.42", "Ga 0.08", "Se 0.06", "Se 0.06", "Ga 0.05", "Ga 0.05"], "Bader_charges_e": ["B +0.26"], "one_electron_levels_in_the_gap_eV": {"HSE06": ["0.07 (×2): up, filled, 64% on Se, 34% on Ga", "0.23: up, filled, 71% on Se, 27% on Ga", "1.59: up, filled, 42% on B, 34% on Se, 24% on Ga", "0.08 (×2): down, filled, 64% on Se, 35% on Ga", "0.29: down, filled, 74% on Se, 24% on Ga"], "r²SCAN+rVV10 with spin–orbit coupling": ["0.01: filled", "0.08 (×4): filled", "0.29: filled", "0.34: filled", "1.53: filled", "2.54: empty"]}, "charge_correction_eV": 0.73, "nearest_atoms": ["B 0.00 0.00 0.94", "Se -1.63 -0.26 2.12", "Se 1.64 -0.26 2.12", "Ga 0.00 0.60 -1.02", "Se 0.00 3.03 2.53", "Ga -1.84 -2.50 1.15", "Ga 1.84 -2.51 1.15", "Ga -3.67 0.82 1.16", "Ga 3.68 0.82 1.16", "Ga 1.79 4.05 1.35", "Ga -1.79 4.05 1.35"]}, {"charge": -2, "method": "HSE06", "net_spin_μB": 0, "structure": "One Ga lies 0.38 Å inwards and 0.92 Å sideways from a site of Ga, with 1 B at 2.12 Å, 1 Ga at 2.40 Å and 2 Se at 2.46 and 2.50 Å. From it, that site's other neighbours are 1 Se at 3.45 Å. One B lies 0.31 Å inwards and 1.00 Å sideways from a site of Ga, with 2 Ga at 2.06 and 2.12 Å and 2 Se at 2.07 and 2.12 Å. From it, that site's other neighbours are 1 Se at 3.67 Å. Around a taken site of Ga, Ga–Se has closed from 4.22 to 3.63 Å and Ga–Se has closed from 4.22 to 3.69 Å. Those two sites are 3.78 Å apart, in one plane of atoms.", "Bader_charges_e": ["Ga +0.63", "B +0.03"], "one_electron_levels_in_the_gap_eV": {"HSE06": ["0.06: filled, 65% on Se, 32% on Ga", "0.13: filled, 66% on Se, 33% on Ga", "0.21: filled, 66% on Se, 34% on Ga", "0.36: filled, 80% on Se, 19% on Ga", "1.14: filled, 43% on Se, 34% on Ga, 23% on B"], "r²SCAN+rVV10 with spin–orbit coupling": ["0.08 (×2): filled", "0.13 (×2): filled", "0.23 (×2): filled", "0.45 (×2): filled", "1.15 (×2): filled"]}, "charge_correction_eV": 2.91, "nearest_atoms": ["Ga 0.52 -0.92 0.82", "B -0.52 0.92 0.93", "Ga -0.52 1.74 -0.97", "Se -2.20 0.85 2.12", "Se 1.12 1.02 2.26", "Ga 1.37 -1.37 -1.37", "Se 3.19 -2.43 2.41", "Se -0.60 -2.47 2.37", "Se -0.56 4.21 2.57", "Ga -2.49 -1.40 1.21", "Ga -2.41 -1.37 -1.25", "Ga 4.99 -1.39 1.27", "Ga 3.10 1.95 1.19", "Ga -4.21 1.96 1.18", "Ga 3.23 -4.50 1.26", "Ga 1.24 5.18 1.38", "Ga -2.33 5.20 1.37", "Ga -0.54 -4.59 1.17", "Se -2.41 0.82 -2.36", "Se 1.32 0.86 -2.45"]}], "run_times": ["r²SCAN+rVV10 single point in our DFT code (48 atoms): 17 s on 4 vCPUs (AMD EPYC).", "r²SCAN+rVV10 rough relaxations of the search, up to eight in turn, in our DFT code, 17 runs (48 atoms): 41 to 1,212 s each on 4 vCPUs (AMD EPYC 9755).", "relaxations with a learned potential, and not DFT (48 atoms): 4 s on one shared H100.", "r²SCAN+rVV10 single point in our DFT code, 7 runs (144 atoms): 64 to 291 s each on 16 vCPUs (AMD EPYC, AMD EPYC 9755).", "r²SCAN+rVV10 relaxation in our DFT code, 10 runs (144 atoms): 218 to 625 s each on 16 vCPUs (AMD EPYC 9755, Intel Xeon 6975P-C).", "HSE06 single point in our DFT code (144 atoms): 14 s on one H200.", "HSE06 relaxation in our DFT code, 14 runs (144 atoms): 15 to 37 s each on one H100.", "HSE06 search for a lower electronic state in our DFT code, 6 runs (144 atoms): 43 to 68 s each on one H100.", "r²SCAN+rVV10 search for a lower electronic state in our DFT code, 6 runs (144 atoms): 409 to 547 s each on 16 vCPUs (AMD EPYC 9755, Intel Xeon 6975P-C).", "screened hybrid single point in our DFT code (144 atoms): 48 s on one H200.", "screened hybrid single point with a search for a lower electronic state in our DFT code, 5 runs (144 atoms): 63 to 154 s each on one H100.", "rev-vdW-DF2 single point in our DFT code (144 atoms): 47 s on 16 vCPUs (AMD EPYC).", "rev-vdW-DF2 relaxation with a search for a lower electronic state in our DFT code, 5 runs (144 atoms): 189 to 543 s each on 16 vCPUs (AMD EPYC 9755).", "r²SCAN+rVV10 spin–orbit single point in our DFT code (144 atoms): 16 s on one H200.", "r²SCAN+rVV10 spin–orbit single point with a search for a lower electronic state in our DFT code, 5 runs (144 atoms): 16 to 52 s each on one H100."]}